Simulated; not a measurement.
{"formula": "Rb2C6O4Br2·2H2O", "space_group": "P2_1/c", "property": "surface energy and band edges", "of": {"face": "(1 0 1)", "termination": "Rb (out of RbC2O2H), with Br at 0.50 Å, half a plane of H at 0.63 Å, O at 0.95 Å, C at 1.06 Å, C2O2H (out of RbC2O2H) at 1.28 Å, RbC2O2H at 1.76 Å, C at 1.98 Å, O at 2.09 Å, Br at 2.28 Å, 2 H at 2.41 Å, Br at 2.53 Å, O at 2.73 Å, C at 2.84 Å, RbC2O2H at 3.06 Å and RbC2O2H at 3.54 Å beneath it as cut"}, "method": {"name": "r²SCAN+rVV10 on a slab, with HSE06 for the band edges that are marked so", "program": "dft", "known_error": "In our tests on ten faces, ionisation energies were on average 0.4 eV off in HSE06 and 0.8 in r²SCAN, and up to 1.1 and 1.7 too low (MgO), and seven faces' affinities 0.3 and 0.4 eV off on average, and up to 0.9 and 1.2; the surface energy is untested."}, "notes": ["The cut isn't flat, but goes round some atoms.", "The slab is bare and stoichiometric. A learned potential (PET-OMat) chose its cut and starting positions, from which r²SCAN+rVV10 relaxed it, with its middle held. A reconstruction may have been missed.", "The remaining notes are on the crystal's structure and ground state.", "The gap in r²SCAN+rVV10 is typically 20 to 30% too narrow, by our tests."], "caution": "Some of these results are doubtful; see the notes after them.", "values": {"surface_energy_J_per_m2": 0.25, "ionisation_energy_eV": 4.6, "electron_affinity_eV": 3.05, "ionisation_energy_hse06_eV": 5.0, "electron_affinity_hse06_eV": 2.71, "gap_at_face_eV": 1.55, "tensile_surface_stress_averaged_over_directions_N_per_m": 0.2, "outer_atoms_move_out_from_slab_middle_A": {"Rb": -0.13}}, "structure": {"cell": {"a": 3.899, "b": 9.417, "c": 15.184, "beta": 100.51}, "sites": [["Rb", "4e", 0.1274, 0.1624, 0.2989], ["H", "4e", 0.4936, 0.0715, 0.7547], ["H", "4e", 0.4042, 0.1436, 0.6615], ["C", "4e", 0.3748, 0.643, 0.4956], ["C", "4e", 0.3737, 0.5667, 0.5744], ["C", "4e", 0.4899, 0.5877, 0.4202], ["O", "4e", 0.2721, 0.6147, 0.6423], ["O", "4e", 0.344, 0.0629, 0.6954], ["O", "4e", 0.4904, 0.6524, 0.3487], ["Br", "4e", 0.2231, 0.6649, 0.9915]], "relaxed_in": "r²SCAN+rVV10", "starting_structure": "a measured one from the Crystallography Open Database", "slab": {"atoms": 200, "thickness_A": 17.8, "surface_cell": {"a": 9.42, "b": 16.35, "gamma": 90.0}}}, "ground_state": {"method": "r²SCAN+rVV10", "program": "dft", "energy_above_hull_meV_per_atom": 250, "magnetic_order": "none"}, "notes_on_the_results": {"notes": ["Relaxing moves H atoms by up to 1.7 Å, so the values are of a face that has rearranged, and may no longer end as it was cut.", "The cut breaks 7.8 Rb–O (2.91 to 3.15 Å) and 2.6 Rb–Br (3.69 Å) bonds per nm², besides 1.3 Rb–O (3.22 Å) contacts and 1.3 H···O (1.71 Å) hydrogen bonds, for the two new faces together.", "Another cut of this face gives 0.25 J/m².", "The remaining notes are on the crystal's structure and ground state.", "Its volume ends 5% smaller than in the measured structure from which it began."]}, "run_times": {"this_property": ["The learned potential PET-OMat, first guess at the structure, which DFT may not use (40 atoms): 20 s on 4 vCPUs (AMD EPYC).", "The learned potential PET-OMat, screening and relaxations of candidate slabs, 4 runs: from 3.4 min (at most 128 atoms, 1 face) to 21 min (at most 128 atoms, 9 faces) on 16 vCPUs (AMD EPYC), summing to 49 min.", "r²SCAN+rVV10 relaxation in a fixed cell, 10 runs (cell with vacuum): from 63 s (80 atoms, 5 k-points, 10 steps) to 5.2 min (240 atoms, 4 k-points, 7 steps) on 16 vCPUs (Intel Xeon), summing to 26 min.", "r²SCAN+rVV10 single point, 18 runs: from 11 s (40 atoms, 42 k-points) to 3.7 min (240 atoms, 4 k-points, cell with vacuum) on 16 vCPUs (Intel Xeon), summing to 22 min.", "r²SCAN+rVV10 single point with band energies, 7 runs: from 8 s (40 atoms, 24 k-points, bands at 1 k-point) to 9.7 min (200 atoms, 6 k-points, bands at 12 k-points, cell with vacuum) on 16 vCPUs (Intel Xeon), summing to 29 min.", "HSE06 single point with band energies (40 atoms, 24 k-points, bands at 1 k-point): 52 s on 32 vCPUs (Intel Xeon).", "HSE06 single point, 5 runs (cell with vacuum): from 2.6 min (80 atoms, 4 k-points) to 5.4 min (160 atoms, 2 k-points) on 16 vCPUs (Intel Xeon), summing to 22 min.", "Together these used 40 vCPU-hours.", "These runs were for 5 cuts of its faces together."]}}